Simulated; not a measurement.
{"formula": "C26H28Cl2CuN4Se4", "space_group": "P-1", "property": "orbital make-up of the electronic states", "method": {"name": "r²SCAN+rVV10, with Löwdin's projections of the states", "program": "our DFT code", "known_error": "In our tests on 61 crystals, our DFT code and VASP agreed within 0.05 eV on a centre and 1 point on a share nine times in ten, but another choice of orbitals often changes a share by 10 to 60% of itself, and typically moves a centre by 0.1 eV, or by 0.3 for an early metal's d and 0.7 for a metal's p."}, "notes": ["Our DFT code projects the states on free atoms' orbitals, made orthogonal by Löwdin's method, and our own script averages over energy, so counts and shares are approximate.", "A shell's centre is the mean energy of the middle 80% of its filled states, over all its element's atoms, and its marks are the means around their 10% and 90% points. Its count includes its share of the bonds, so a formally empty shell has one too.", "Energies are from the valence-band top, and states are counted down to −12 eV. A shell may have gaps between its marks, so its centre is a mean and needn't be a level. Weight in a distant band can pull a mark far out, and the centre too.", "The shares of the highest filled and the lowest empty state are means over any states that are degenerate with them. Those within 0.3 eV can differ, since a flatter band nearby can outweigh that state.", "The rest of the states lies in shells that aren't named, such as most elements' outer s, or in no orbital, as between the atoms. Most metals' empty p shells aren't projected on, so their neighbours' counts and shares take in part of that weight.", "These states are calculated without spin–orbit coupling, which would split Se 4p.", "The remaining notes are on the crystal's structure and ground state.", "r²SCAN binds monovalent Cu in halides too weakly against divalent Cu and the metal, by 0.3 to 0.5 eV for each Cu atom in our tests against measurement. So it makes the real CuCl, CuBr and CuI unstable, and halides with less Cu too stable.", "Without a U, the gap in r²SCAN+rVV10 of a compound with moments on an open d shell can be several times too narrow.", "r²SCAN+rVV10 can choose the wrong magnetic order, or give one to a crystal that really has none."], "caution": "Some of these results are doubtful; see the notes after them.", "values": {"filled_shells": {"N 2p": {"electrons_per_atom": 3.6, "centre_eV": -4.98, "lower_mark_eV": -10.6, "upper_mark_eV": -1.3}, "H 1s": {"electrons_per_atom": 0.7, "centre_eV": -6.24, "lower_mark_eV": -10.7, "upper_mark_eV": -3.2}, "Cu 3d": {"electrons_per_atom": 9.3, "centre_eV": -2.42, "lower_mark_eV": -4.2, "upper_mark_eV": -0.9}, "C 2p": {"electrons_per_atom": 2.9, "centre_eV": -5.42, "lower_mark_eV": -10.0, "upper_mark_eV": -2.1}, "Se 4p": {"electrons_per_atom": 4.0, "centre_eV": -2.37, "lower_mark_eV": -6.3, "upper_mark_eV": -0.2}, "Cl 3p": {"electrons_per_atom": 5.6, "centre_eV": -1.73, "lower_mark_eV": -3.5, "upper_mark_eV": -0.9}}, "shares_within_0.3_eV_of_the_valence_band_top_percent": {"Se 4p": 52, "C 2p": 16, "Cu 3d": 11, "Cl 3p": 11, "N 2p": 5, "H 1s": 2, "the rest": 3}, "shares_within_0.3_eV_of_the_conduction_band_bottom_percent": {"Cu 3d": 51, "Cl 3p": 25, "N 2p": 12, "C 2p": 2, "Se 4p": 1, "H 1s": 1, "the rest": 7}, "shares_of_the_highest_filled_state_percent": {"Se 4p": 49, "C 2p": 18, "Cl 3p": 14, "Cu 3d": 10, "N 2p": 5, "H 1s": 2, "the rest": 3}, "shares_of_the_lowest_empty_state_percent": {"Cu 3d": 51, "Cl 3p": 25, "N 2p": 12, "C 2p": 2, "Se 4p": 1, "H 1s": 1, "the rest": 7}}, "structure": {"cell": {"a": 8.041, "b": 8.545, "c": 11.649, "alpha": 88.51, "beta": 79.91, "gamma": 62.8}, "sites": [["N", "2i", 0.1117, 0.155, 0.9409], ["N", "2i", 0.3918, 0.3595, 0.515], ["H", "2i", 0.0701, 0.6519, 0.367], ["H", "2i", 0.1084, 0.1113, 0.7686], ["H", "2i", 0.113, 0.5471, 0.5658], ["H", "2i", 0.1621, 0.9206, 0.3434], ["H", "2i", 0.2528, 0.3088, 0.6948], ["H", "2i", 0.2596, 0.4187, 0.051], ["H", "2i", 0.2565, 0.1667, 0.385], ["H", "2i", 0.3294, 0.4643, 0.8414], ["H", "2i", 0.3499, 0.5135, 0.2011], ["H", "2i", 0.4025, 0.7687, 0.3458], ["H", "2i", 0.3479, 0.727, 0.7576], ["H", "2i", 0.4138, 0.9444, 0.1522], ["H", "2i", 0.4223, 0.1469, 0.172], ["H", "2i", 0.4926, 0.002, 0.3526], ["Cu", "1a", 0, 0, 0], ["C", "2i", 0.1512, 0.2385, 0.0193], ["C", "2i", 0.1449, 0.1822, 0.8274], ["C", "2i", 0.2054, 0.5468, 0.3806], ["C", "2i", 0.2229, 0.2925, 0.7875], ["C", "2i", 0.23, 0.3512, 0.9863], ["C", "2i", 0.229, 0.4884, 0.4915], ["C", "2i", 0.2676, 0.3771, 0.8685], ["C", "2i", 0.2902, 0.9012, 0.3744], ["C", "2i", 0.3501, 0.0414, 0.3347], ["C", "2i", 0.3515, 0.068, 0.2052], ["C", "2i", 0.3601, 0.4696, 0.2892], ["C", "2i", 0.4627, 0.7134, 0.5731], ["C", "2i", 0.47, 0.6631, 0.6878], ["Se", "2i", 0.0858, 0.1994, 0.1799], ["Se", "2i", 0.2276, 0.9006, 0.544], ["Cl", "2i", 0.2964, 0.7651, 0.9942]], "relaxed_in": "r²SCAN+rVV10", "starting_structure": "a measured one from the Crystallography Open Database"}, "ground_state": {"method": "r²SCAN+rVV10", "program": "our DFT code", "energy_above_hull_meV_per_atom": 229, "magnetic_order": "antiferromagnetic"}, "notes_on_the_results": {"notes": ["What a shell has below the lowest energy that is counted, as in the 2s bands of N, O and F, is left out, so its count can be short. That limit may run through a band here, so the marks and centres of N 2p and H 1s may depend on it.", "The remaining notes are on the crystal's structure and ground state.", "Its volume ends 5% smaller than in the measured structure from which it began. The calculation leaves out thermal and zero-point expansion.", "The spins lie 8.0 Å or more apart and hardly couple, so they would be paramagnetic at all but the lowest temperatures."]}, "run_times": {"this_property": ["Our DFT code, r²SCAN+rVV10 single point with density of states (130 atoms, 3×3×3 k-mesh, 140-point k-mesh for the density of states, spin-polarised): 7.9 min on 16 vCPUs (AMD EPYC)."]}}